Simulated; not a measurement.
{"formula": "K3Mo10O30", "space_group": "C2/m", "property": "sound speeds, the Debye temperature, and rough estimates of the thermal conductivity", "method": {"name": "Christoffel's equation for sound, starting from the crystal as relaxed in r²SCAN", "program": "dft", "run_in": "r²SCAN", "by_quantity": ["Debye temperature, longitudinal speed of sound, transverse speed of sound: r²SCAN, from the elastic constants"], "in_general": "The elastic constants, from strained cells in the ground state's own method, give the speeds and the Debye temperature. Cahill's model gives the conductivity of a glass, and Slack's formula a rough one for the crystal, with no scattering calculated and the anharmonicity guessed from Poisson's ratio. In our test on 51 measured crystals, with r²SCAN's elastic constants, Slack's was typically off by a factor of 2.6, either way. The ground state's own program gives the stresses. Our own scripts fit the elastic constants to them, and apply the published formulas."}, "caution": "Some of these results are doubtful; see the notes after them.", "structure": {"cell": {"a": 18.476, "b": 7.53, "c": 10.008, "beta": 118.65}, "sites": [["K", "2a", 0, 0, 0], ["K", "4i", 0.3144, 0, 0.7778], ["Mo", "4i", 0.2745, 0, 0.3269], ["Mo", "8j", 0.0789, 0.245, 0.4556], ["Mo", "8j", 0.1382, 0.2506, 0.8467], ["O", "4e", 0.25, 0.25, 0], ["O", "4i", 0.0798, 0, 0.4883], ["O", "4i", 0.1421, 0, 0.8303], ["O", "4i", 0.1819, 0, 0.1651], ["O", "4i", 0.2516, 0, 0.4733], ["O", "4i", 0.3447, 0, 0.1885], ["O", "4i", 0.4136, 0, 0.5096], ["O", "8j", 0.0378, 0.2529, 0.6471], ["O", "8j", 0.0895, 0.2798, 0.9508], ["O", "8j", 0.0997, 0.2455, 0.3088], ["O", "8j", 0.1846, 0.2585, 0.6589]], "relaxed_in": "r²SCAN", "starting_structure": "a measured one from the Crystallography Open Database"}, "values": {"longitudinal_sound_speed_of_a_polycrystal_in_km/s": 4.82, "shear_sound_speed_of_a_polycrystal_in_km/s": 2.88, "Debye_mean_of_the_sound_speeds_in_km/s": 2.87, "highest_sound_speed_in_any_direction_in_km/s": 7.86, "lowest_sound_speed_in_any_direction_in_km/s": 2.01, "acoustic_impedance_of_a_polycrystal_in_MRayl": 20.4, "Debye_temperature_from_the_elastic_constants_in_K": 353, "least_lattice_thermal_conductivity_at_300_K_by_Cahill's_model_in_W/(m_K)": 0.91, "lattice_thermal_conductivity_at_300_K_by_Slack's_formula_in_W/(m_K)": null}, "notes_on_the_results": {"notes": ["Sound, from the elastic constants by the DFT code's r²SCAN: in a polycrystal 4.82 km/s lengthwise and 2.88 in shear, from a bulk modulus of 51.5 GPa, a shear modulus of 35.1 GPa and a density of 4.23 g/cm³. Its acoustic impedance is 20.4 MRayl.", "The three waves' speeds in km/s are 3.68, 2.62 and 2.52 along a; 7.86, 3.35 and 2.22 along b; 3.94, 2.52 and 2.51 along c. Over all directions they range from 2.01 to 7.86.", "Debye temperature: 353 K, from a mean speed of 2.87 km/s, which is over the single crystal's directions and weights the slowest waves most.", "Cahill's model gives 0.91 W/(m K) at 300 K for the conductivity that its lattice would have as a glass, which is roughly the least that it could have.", "In r²SCAN it is a metal, whose electrons carry and scatter heat, so Slack's estimate is left out.", "A strain moves atoms by up to 0.13 Å, so a constant may depend on the strain's size."]}, "run_times": {"this_calculation": ["r²SCAN relaxation in a fixed cell for the elastic constants, 19 runs (43 atoms, 294 k-points): from 6.2 min (8 steps) to 36 min (11 steps) on 16 vCPUs, summing to 5.3 h.", "r²SCAN single point for the elastic constants (43 atoms, 294 k-points): 2.2 min on 16 vCPUs (Intel Xeon).", "Together these used 86 vCPU-hours."]}}